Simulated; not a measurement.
{"formula": "CsRbMnCl4", "space_group": "P2_1/m", "property": "refractive index and optical absorption", "method": {"name": "r²SCAN+U+rVV10 by independent particles, moved to HSE06's gap, without excitons, local fields, phonons or spin–orbit coupling", "program": "dft", "known_error": "We have no test on magnets, and in our tests on 54 other crystals with direct gaps over 1.2 eV, it missed the refractive index measured below the gap by 3% on average."}, "notes": ["In a magnet one shift for all transitions is crude, and those within an ion's own shell, which colour many such crystals, are missing.", "The onsets share the error of HSE06's gap. We have no test on such salts of divalent manganese, and in our tests on ten ionic halides without moments, to which it gave 4 to 6 eV, HSE06 was 1.1 to 2.6 eV narrower than the measured band gap.", "The remaining notes are on the crystal's structure and ground state.", "In our tests on five chlorides and bromides, the gap in r²SCAN with a U was up to 1.5 eV too narrow.", "r²SCAN+U+rVV10 can choose the wrong magnetic order, or give one to a crystal that really has none."], "caution": "The crystal's structure or ground state is in some doubt; see the notes after the results.", "structure": {"cell": {"a": 6.626, "b": 7.205, "c": 10.004, "beta": 112.37}, "sites": [["Cs", "2e", 0.1418, 0.25, 0.3992], ["Rb", "2e", 0.3106, 0.25, 0.977], ["Mn", "2e", 0.6716, 0.25, 0.7758], ["Cl", "2e", 0.8512, 0.25, 0.0328], ["Cl", "2e", 0.9157, 0.25, 0.6588], ["Cl", "4f", 0.5564, 0.489, 0.2798]], "relaxed_in": "r²SCAN+U+rVV10 (U = 1.7 eV on Mn)", "starting_structure": "a calculated one from the Alexandria database"}, "values": {"refractive_index_at_long_wavelengths": 1.65, "electronic_permittivity": 2.71, "refractive_index_at_589_nm": 1.67, "refractive_index_at_589_nm_by_polarisation": {"along b": 1.66, "at 46° from a": 1.66, "at 24° from c": 1.67}, "birefringence_at_long_wavelengths": 0.011, "birefringence_at_589_nm": 0.012, "abbe_number": 44, "onset_of_direct_absorption_at_1_per_μm_eV": 5.62, "onset_above_band_gap_eV": 0.33, "onset_of_direct_absorption_at_10_per_μm_eV": 6.58, "direct_absorption_at_589_nm_per_μm": 0, "efficiency_of_an_ideal_solar_cell_0.5_μm_thick_by_direct_absorption_percent": 0.0}, "ground_state": {"method": "r²SCAN+U+rVV10", "program": "dft", "energy_above_hull_meV_per_atom": 38, "magnetic_order": "antiferromagnetic", "kind_of_order_is_decided_in_this_method": false}, "notes_on_the_results": {"notes": ["Every transition is moved up by 0.74 eV, which makes the least direct gap 5.29 eV, as in HSE06. That is also its band gap.", "The transition across r²SCAN+U+rVV10's least direct gap, at Γ, is weak: its Kane energy 2|p|²/m is 0.58 eV, as a mean over polarisations. The first transition at that point whose mean Kane energy is 1 eV or more lies 1.66 eV higher.", "Direct absorption that is under 1 per μm, but can still matter in a thick piece, begins at the least direct gap of 5.29 eV.", "Some polarisation reaches 1 per μm at 5.35 eV, and at 5.78 eV all of them do, a spread of 0.42 eV. The first polarisation lies along b and the last perpendicular to the ab plane, 90° apart.", "Up to 12 eV, the mean ε₂, smoothed by 0.1 eV, has peaks of 2.3 at 7.0 eV and 3.7 at 8.9 eV.", "The remaining notes are on the crystal's structure and ground state.", "The crystal's relaxation moved far from the starting structure.", "The magnetic order is undecided, since the lowest states are too close to rank with confidence.", "The gap depends on the order: in r²SCAN+U+rVV10 and on the same k-points, another state, with a net moment of 5.0 μB per formula unit, has a gap that is 0.16 eV narrower."]}, "run_times": {"this_property": ["HSE06 single point with band energies (14 atoms, 12 k-points, bands at 7 k-points, spin-polarised): 73 s on 16 vCPUs (Intel Xeon).", "r²SCAN+U+rVV10 single point with independent-particle optics (14 atoms, 90 k-points, 45-point k-mesh for the optics, 148 bands, k·p interpolation between the k-points, spin-polarised): 83 s on 16 vCPUs (Intel Xeon).", "r²SCAN+U+rVV10 single point with independent-particle optics (14 atoms, 90 k-points, 1 k-point for the optics, 52 empty bands, spin-polarised): 2.3 min on 16 vCPUs (Intel Xeon).", "Together these used 78 vCPU-minutes."]}}